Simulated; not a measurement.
{"formula": "Ba2PdAs2", "space_group": "C2/m", "property": "plasma frequency and Fermi velocity", "method": {"name": "r²SCAN+rVV10", "program": "The DFT code and BoltzTraP2 26.3.1", "known_error": "In our tests on 28 metals, its plasma frequencies missed the measured ones by 13% in the median and were mostly too high, most of all in the magnets Fe and FeSn, at 1.7 and 2.6 times the measured."}, "notes": ["BoltzTraP2 interpolated the bands from 1566 irreducible k-points. The sums over the Fermi surface are at 300 K, without spin–orbit coupling. The plasma frequency is Drude's, unscreened. All electrons are taken to have one mean free path λ, which isn't calculated. Correlations that make electrons heavier are left out."], "structure": {"cell": {"a": 12.062, "b": 4.306, "c": 11.644, "beta": 109.15}, "sites": [["Ba", "4i", 0.0838, 0, 0.4012], ["Ba", "4i", 0.3031, 0, 0.8611], ["Pd", "4i", 0.4274, 0, 0.1818], ["As", "4i", 0.0395, 0, 0.9119], ["As", "4i", 0.3453, 0, 0.3532]], "relaxed_in": "r²SCAN+rVV10", "starting_structure": "a calculated one from the Alexandria database"}, "values": {"plasma_frequency_eV": 1.99, "rms_fermi_velocity_1e5_m_per_s": 3.13, "resistivity_times_mean_free_path_1e-16_ohm_m2": 44.3, "lowest_plasma_frequency_eV": 0.9, "highest_plasma_frequency_eV": 3.07, "resistivity_times_mean_free_path_along_best_axis_1e-16_ohm_m2": 21.9, "resistivity_times_mean_free_path_along_worst_axis_1e-16_ohm_m2": 153}, "ground_state": {"method": "r²SCAN+rVV10", "program": "dft", "energy_above_hull_meV_per_atom": 32, "magnetic_order": "none"}, "notes_on_the_results": {"notes": ["The plasma frequency is 3.07 eV along b, 1.27 at 2° from a and 0.90 at 2° from the normal to the ab plane, with a root mean square of 1.99. On their own k-mesh, these sums have 0.44 states per eV and atom at the Fermi level.", "The resistivity times λ is 21.9 × 10⁻¹⁶ Ω m² along b, 64.3 along a and 153 normal to the ab plane, with a harmonic mean of 44.3."]}, "run_times": {"this_property": ["r²SCAN+rVV10 single point with band energies, 7 runs (10 atoms, 180 k-points): from 14 s (bands at 82 k-points) to 61 s (bands at 1,566 k-points) on 16 vCPUs (AMD EPYC), summing to 3.3 min.", "BoltzTraP2, band interpolation and Boltzmann transport, 4 runs (10 atoms, 5 bands): from 3 s (82 irreducible k-points) to 10 s (1,566 irreducible k-points) on 4 vCPUs (AMD EPYC), summing to 19 s.", "Together these used 54 vCPU-minutes."]}}